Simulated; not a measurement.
{"formula": "CuGa2AsSe2", "space_group": "Cmc2_1", "property": "spin–orbit splittings at the band edges", "method": {"name": "r²SCAN with spin–orbit coupling", "program": "dft", "known_error": "In our tests on 11 semiconductors with no atom heavier than tellurium, r²SCAN's split-off energies were typically 5% under the measured ones (in Carrier and Wei, arXiv:cond-mat/0403409), while its gaps are usually too narrow, and its spin splittings have had only one test against measurement (Sakano et al., arXiv:1205.3005)."}, "notes": ["The bands, and so the gap, were made self-consistent with spin–orbit coupling, with no atom moved.", "Coordinates of k are in the reciprocal axes of the conventional cell.", "The remaining notes are on the crystal's structure and ground state.", "r²SCAN puts Cu's and Ag's filled d levels too high, so such a compound's gap is typically 0.6 to 1.1 eV too narrow, and can close."], "caution": "Some of these results are doubtful; see the notes after them.", "structure": {"cell": {"a": 11.905, "b": 6.869, "c": 6.599}, "sites": [["Cu", "4a", 0, 0.1682, 0], ["Ga", "8b", 0.1553, 0.3238, 0.4846], ["As", "4a", 0, 0.1472, 0.3544], ["Se", "8b", 0.1669, 0.3335, 0.8659]], "relaxed_in": "r²SCAN", "starting_structure": "a calculated one from the Alexandria database"}, "values": {"r²SCAN_gap_without_the_coupling_eV": 0.38, "r²SCAN_gap_with_the_coupling_eV": 0.38, "valence_top_at": "near k = (0.5, 0, 0)", "conduction_bottom_at": "near k = (0.01, 0, 0)", "valence_spin_splitting_meV": 16, "conduction_spin_splitting_meV": 4, "conduction_spin_splitting_coefficient_α_eV_Å": 0.46}, "ground_state": {"method": "r²SCAN", "program": "dft", "energy_above_hull_meV_per_atom": 99, "magnetic_order": "none"}, "notes_on_the_results": {"notes": ["r²SCAN's gap with the coupling, 0.38 eV, is well under HSE06's with spin–orbit coupling, 0.86, which can make the spin splittings many times too large.", "Without the coupling, neither edge is a threefold level that lies clear of the other bands, so no split-off energy is given.", "Spins at the valence edge: the band's two branches lie 16 meV apart, with their spins along [0 1 0]. The edge is a valley away from the k-points at which time reversal makes them meet, so it has no linear coefficient.", "Spins at the conduction edge: the band's two branches lie 4.3 meV apart. The edge lies 0.006 Å⁻¹ from Γ, where time reversal makes them meet, and 1.1 meV lower than the band there. Near Γ they part by 2αk, with a linear coefficient α of 0.46 eV Å along [0 1 0], 0.37 along [1 0 0], and next to nothing at right angles to both. The spins circle round the point at right angles to k, in Rashba's pattern. Their component along any one axis makes up at most 61% of their squared length, with each direction of k weighted by its splitting squared. Rashba's pattern makes up 99% of the spins' squared length, with the same weights."]}, "run_times": {"this_property": ["r²SCAN+SOC single point with band energies (12 atoms, 72 k-points, with a search for the band edges over many further k-points): 77 s on 16 vCPUs (AMD EPYC)."]}}